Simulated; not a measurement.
{"formula": "Mg30ZnTiO32", "space_group": "P4/mmm", "property": "effective masses", "method": {"name": "r²SCAN+U without spin–orbit coupling or phonons, as the bare bands' conductivity masses, averaged over each edge's carriers at 300 K", "program": "The DFT code and BoltzTraP2 26.3.1"}, "notes": ["A carrier's mass is the harmonic mean over directions.", "The distance to the next band is the least at one k-point, among the states within 0.1 eV of the edge.", "The masses are averaged over magnetic domains.", "A density-of-states mass is that of one band with both spins which would hold as many carriers.", "The moments are held in their order, which a real crystal may have lost at 300 K. Another order, even of nearly the same energy, can halve or double a heavy mass.", "Values are capped at 50 mₑ. A heavier mass is only rough, and the interpolation's noise can make it far too light.", "The calculated cell is nearly 32 copies of a smaller one. That folds the bands, so the next band can be the same one, brought from another wavevector.", "These masses can depend strongly on the U, and with the same U two codes differed by a quarter in one of our tests. Real carriers in such a crystal may hop as small polarons, which are left out.", "The remaining notes are on the crystal's structure and ground state.", "In our tests on oxides, the gap in r²SCAN with a U missed measured ones by 0.5 eV on average, and was about as often too wide as too narrow.", "r²SCAN+U can choose the wrong magnetic order, or give one to a crystal that really has none."], "caution": "Some of these results are doubtful; see the notes after them.", "values": {"electron_mass_mₑ": 0.38, "electron_density_of_states_mass_mₑ": 0.27, "effective_density_of_conduction_states_at_300_K_per_cm3": 3.6e+18, "distance_to_the_next_conduction_band_of_its_spin_eV": 0.55, "distance_to_the_conduction_bottom_of_the_other_spin_eV": 0.04, "hole_mass_mₑ": "over 50", "hole_masses_by_direction_mₑ": {"in the ab plane": "over 50", "along c": "over 50"}, "hole_density_of_states_mass_mₑ": 19, "effective_density_of_valence_states_at_300_K_per_cm3": 2.1e+21, "distance_to_the_next_valence_band_of_its_spin_eV": 0.0, "distance_to_the_valence_top_of_the_other_spin_eV": "over 3"}, "structure": {"cell": {"a": 8.432, "c": 8.435}, "sites": [["Mg", "1a", 0, 0, 0], ["Mg", "1c", 0.5, 0.5, 0], ["Mg", "2e", 0, 0.5, 0.5], ["Mg", "2f", 0, 0.5, 0], ["Mg", "4j", 0.2499, 0.2499, 0], ["Mg", "4k", 0.2487, 0.2487, 0.5], ["Mg", "8s", 0.2498, 0, 0.2499], ["Mg", "8t", 0.2488, 0.5, 0.2489], ["Zn", "1b", 0, 0, 0.5], ["Ti", "1d", 0.5, 0.5, 0.5], ["O", "2g", 0, 0, 0.2468], ["O", "2h", 0.5, 0.5, 0.2427], ["O", "4i", 0, 0.5, 0.2489], ["O", "4l", 0.2499, 0, 0], ["O", "4m", 0.2519, 0, 0.5], ["O", "4n", 0.2491, 0.5, 0], ["O", "4o", 0.2432, 0.5, 0.5], ["O", "8r", 0.2499, 0.2499, 0.2503]], "relaxed_in": "r²SCAN+U (U = 1.4 eV on Ti)", "starting_structure": "a calculated one from the Materials Project"}, "ground_state": {"method": "r²SCAN+U", "program": "dft", "energy_above_hull_meV_per_atom": 39, "magnetic_order": "ferromagnetic", "kind_of_order_is_decided_in_this_method": false}, "notes_on_the_results": {"notes": ["Holes: 310 mₑ in the ab plane and 400 along c, with a harmonic mean of 340. Their density-of-states mass, that of one band with both spins which would hold as many carriers as all their valleys do, is 19.2 mₑ. At the edge's own wavevector, the next band of its spin lies 0.02 eV lower. Among the states within 0.1 eV of the edge, that vertical distance falls to zero. The other spin's edge lies about 3.81 eV lower.", "The remaining notes are on the crystal's structure and ground state.", "The magnetic order is undecided, since the lowest states are too close to rank with confidence. The spins lie 8.4 Å or more apart and hardly couple, so they would be paramagnetic at all but the lowest temperatures."], "on_the_method": {"known_error": "We have no test on magnets or on bands as narrow as its holes', whose masses depend strongly on the functional and the U, and whose real carriers often hop as small polarons."}}, "run_times": {"this_property": ["r²SCAN+U single point with band energies, 6 runs (64 atoms, 96 k-points, spin-polarised): from 1.7 min (bands at 42 k-points) to 11 min (bands at 320 k-points) on 16 vCPUs, summing to 31 min.", "BoltzTraP2, band interpolation and Boltzmann transport (64 atoms, 4 bands, 252 irreducible k-points): 6 s on 4 vCPUs (Intel Xeon).", "Together these used 8.3 vCPU-hours."]}}